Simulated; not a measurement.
{"property": "adsorption energy", "adsorbate": "O2", "adsorbate_name": "oxygen", "adsorbate_formula": "O2", "surface": "bare MgO(100)", "series": ["Adsorption of light diatomic gases on bare MgO(100), changing the molecule", "Adsorption of oxidants on bare MgO(100), changing the oxidant", "Adsorption of O2 on bare oxides, changing the oxide"], "definition": "The energy of the slab with one adsorbate, less those of the relaxed clean slab and the free adsorbate, so that a negative one means binding. It has no zero-point, thermal or spin–orbit term.", "method": "Plane-wave PAW DFT, with a dipole correction and Gaussian smearing of 0.01 eV, extrapolated to none. r²SCAN+rVV10 relaxed the slabs at a cutoff of 570 eV with the Γ point. rev-vdW-DF2, RPBE-D3, HSE06-D3 and ωB97M-V are self-consistent single points on those structures, at 510 eV (570 for ωB97M-V). D3 is the dftd3 library's, with zero damping for RPBE and Becke–Johnson damping for HSE06. The free adsorbate is in a box, at Γ. The DFT code's cutoffs are the middle of a smooth edge, and its single points have its search for lower electronic states. Its runs with the adsorbate are spin-polarised, with a free moment.", "slab": "The slab was cut from the bulk crystal, with 3 planes, of which the lowest is held. Its back is bare and relaxed. Its cell has 48 Mg and 48 O, and one adsorbate on one side, which is 0.71 per nm².", "search": "The learned potential PET-MAD with D3 proposed poses from 80 starts and 24 further moves. DFT took a few steps in 9 trials, starting with 0 or 2 unpaired electrons, and went on to relax 5. The search was for the whole molecule, and didn't look for its reactions, whose products may lie much lower. Starts were put in contact, so a barrier may lie between the gas and a structure here.", "known_errors": "Against 25 measured energies of small molecules on bare MgO, TiO₂ and ZnO, r²SCAN+rVV10 passed our check. It missed them by 0.12 eV on average (20% of their mean), always binding too strongly, and changes between like cases by 0.08 eV (23%). The other methods' errors in the energies were 9% in rev-vdW-DF2, 17% in RPBE-D3, 24% in HSE06-D3 and 19% in ωB97M-V. None of those adsorbates was a radical or a reactive fragment, so this case counts as unchecked. In 76 adsorptions of molecules on silicon and, less often, its oxide and nitride, mostly weak ones, the mean differences from our values corrected to CCSD(T) were 8% (0.05 eV) for r²SCAN+rVV10, 10% for rev-vdW-DF2, 12% for ωB97M-V, 15% for RPBE-D3 and 17% for HSE06-D3. In 70 random cases, two searches that were at least as thorough as this one differed by over 0.05 eV in five (by up to 1.2 eV, or about 50%), and in a sixth only one of them found a minimum with the molecule whole. So a lower structure is missed in a few per cent or more. In 25 cases, 1.3 to 2 times the area moved the energy by 0.02 eV on average (1%), and 0.19 at most. In 27 cases on nine crystalline faces, a slab half as thick again moved it by 0.01 eV on average (1%) and 0.08 at most, but on rutile TiO₂(110) the thickness moved it by up to 0.3 eV (12%).", "adsorption_energy_eV": {"r²SCAN+rVV10": -0.16, "rev-vdW-DF2": -0.1, "RPBE-D3": -0.09, "HSE06-D3": -0.13, "ωB97M-V": -0.13}, "agreement": "The 5 functionals agree on the sign. They span 0.07 eV, or 44% of r²SCAN+rVV10's value.", "in_r²SCAN+rVV10": {"geometry": {"about": "A bond here is a distance within 0.4 Å of the sum of two covalent radii, or 0.3 Å with H, and a partial one within about 0.7 Å.", "binding": "Its O is near enough to the surface's Mg for a long or partial bond.", "bonds_to_the_surface": {"adsorbate O to surface Mg (which had bonds to 5 O)": {"ang": [2.57], "bond_index_ICOBI": [0.04]}}, "height_of_its_lowest_O_over_the_outermost_Mg_and_O_ang": 2.56, "its_most_changed_bonds_free_and_adsorbed_ang": {"O–O": [[1.205, 1.206]]}, "largest_move_in_the_slab_but_for_H_ang": {"Mg": 0.01}, "shortest_distance_to_its_periodic_images_ang": 10.82}, "parts_of_the_energy_eV": {"straining_the_slab": 0.0, "straining_the_adsorbate": 0.0, "joining_the_two_in_those_shapes": -0.16}, "rVV10's_term_within_the_whole_eV": -0.08, "bader_charges_e": {"net_on_the_adsorbate's_atoms": -0.04, "at_its_closest_bonds_before_and_after": {"adsorbate O": [0.0, -0.05], "surface Mg (which had bonds to 5 O)": [1.74, 1.75]}}, "dipole_of_the_free_adsorbate_debye": 0.0, "shift_of_the_vacuum_level_on_adsorption_eV": -0.05, "moments_muB": {"free_adsorbate": 2.0, "clean_slab": 0.0, "slab_with_the_adsorbate": 2.0, "of_which_on_the_adsorbate_by_hirshfeld": 1.96}, "vibrations": {"about": "Harmonic and unscaled. The slab is fixed. Modes against the surface are rough, and those under 100 cm⁻¹ aren't listed.", "free_per_cm": [1627], "adsorbed_per_cm": [1606], "change_of_zero_point_energy_on_adsorption_eV": 0.01}, "structure": {"about": "In Å, from the slab's nearest atom, with z along the outward normal.", "cell_ang": [[11.866, 0.0, 0.0], [0.0, 11.866, 0.0], [0.0, 0.0, 21.0]], "adsorbate": ["O -0.01 0.11 2.57", "O 0.07 1.17 3.15"], "nearest_atoms_of_the_slab": ["Mg 0.00 0.00 0.00", "O -1.48 1.49 0.03", "O 1.49 1.49 0.03", "O -1.48 -1.48 0.03", "O 1.49 -1.48 0.03", "Mg 0.00 2.97 -0.01", "Mg -2.97 0.00 -0.01", "Mg 2.97 0.00 -0.01", "Mg 0.00 -2.96 -0.01", "Mg 2.97 2.97 -0.01"]}}, "orbital_levels_from_the_vacuum_eV": {"about": "A thin slab's edges differ from a thick crystal's, and may be those of either face. An empty level within 1.2 eV of the vacuum is left out.", "r²SCAN+rVV10": {"clean_slab_over_the_whole_zone": {"highest_filled": -5.45, "lowest_empty": -1.36}, "free_adsorbate": {"highest_filled": -7.38, "lowest_empty": -3.94}, "with_the_adsorbate_on_the_mesh": {"highest_filled": -5.4, "lowest_empty": -4.35, "shares_of_those_on_the_adsorbate": [0.0, 0.97]}}, "HSE06": {"clean_slab_over_the_whole_zone": {"highest_filled": -6.1, "lowest_empty": -1.22}, "free_adsorbate": {"highest_filled": -8.58, "lowest_empty": -3.29}, "with_the_adsorbate_on_the_mesh": {"highest_filled": -6.04, "lowest_empty": -3.66, "shares_of_those_on_the_adsorbate": [0.0, 0.97]}}}, "runs_below": "They are those on the slab with its adsorbate, and any that ran out of memory. The references' had like inputs, and are left out with their warnings. The first steps were stopped after six on purpose, which the DFT code can call a failure.", "run_times": ["search for poses with the learned potential PET-MAD-S 1.6.0 and D3 (98 atoms): 647 s on 16 vCPUs (AMD EPYC).", "r²SCAN+rVV10 first steps from several poses in the DFT code, 2 runs (98 atoms): 430 to 531 s each on 8 vCPUs (AMD EPYC).", "r²SCAN+rVV10 relaxation, 5 runs (98 atoms): 86 to 245 s each on 8 vCPUs (AMD EPYC).", "r²SCAN+rVV10 forces at displaced structures, for vibrations, in the DFT code (98 atoms): 564 s on 8 vCPUs (AMD EPYC).", "r²SCAN+rVV10 single point (98 atoms): 404 s on 8 vCPUs (AMD EPYC).", "rev-vdW-DF2 and RPBE single points (98 atoms): 644 s on 8 vCPUs (AMD EPYC).", "HSE06 single point (98 atoms): 25 s on one H200.", "ωB97M-V single point (98 atoms): 43 s on one H200."]}